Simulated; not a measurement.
{"formula": "BaAgAu3", "space_group": "Cmcm", "property": "relaxed structure and formation energy", "method": {"name": "r²SCAN", "program": "our DFT code", "known_error": "On alloys and other crystals with few anions or none in our tests, it missed measured formation enthalpies by 0.05 eV per atom and volumes by 1.5% on average. Its competing phases and elements may have used any of our builds. Put on one zero, their energies agreed within 0.13 meV per atom in nine of ten, but about one magnetic run in fifty ended in another state."}, "notes": ["A learned potential took the relaxation's first steps, and DFT finished it. No distortion of lower symmetry was looked for, except any that an order of spins or orbitals brings, so the crystal may be unstable against one.", "The values with spin–orbit coupling rest on a further run, with no atom moved. All the others leave it out. In our tests on six compounds, our DFT code and VASP differed by 0.01 eV per atom on average in the coupling's effect on the formation energy.", "The hull is built from a list of measured and predicted phases of these elements, in the same method. Most of those were relaxed by a learned potential and then loosely by DFT, which in a few left the potential's cell as it was.", "In our tests the cohesive energies of 22 transition metals missed by 0.4 eV per atom on average, and a compound carries its elements' errors in proportion.", "The states at the Fermi level are averaged over about 0.1 eV.", "A label such as Au1 counts that element's sites, in the structure's order.", "The formation energy is relative to bcc Ba, fcc Ag and fcc Au.", "Our list of phases has no other structure of this formula, so none was compared."], "values": {"formation_energy_eV_per_atom": -0.478, "energy_above_hull_meV_per_atom": 49, "cohesive_energy_eV_per_atom": 3.51, "band_gap_eV": 0.0, "states_at_fermi_level_per_eV_per_atom": 0.16, "unenhanced_sommerfeld_coefficient_mJ_per_K2_per_mol_of_atoms": 0.37, "density_g_per_cm3": 11.34, "volume_Å3_per_atom": 24.48, "magnetic_order": "none", "formation_energy_with_spin_orbit_eV_per_atom": -0.462, "band_gap_with_spin_orbit_eV": 0.0, "states_at_fermi_level_with_spin_orbit_per_eV_per_atom": 0.16, "dimensions_of_bonding": 3, "is_polar": false, "nearest_neighbours_Å": {"Ag–Au": 2.7, "Ba–Au": 3.39}, "neighbours": {"Ba": "12 Au at 3.39 to 3.66 Å and 5 Ag (1 at 3.57, 2 at 3.60 and 2 at 3.96 Å)", "Ag": "5 Au (1 at 2.70 and 4 at 2.76 Å), 5 Ba (1 at 3.57, 2 at 3.60 and 2 at 3.96 Å) and 2 Ag at 3.76 Å", "Au1": "1 Ag at 2.70 Å, 4 Au at 2.83 Å and 4 Ba (2 at 3.39 and 2 at 3.53 Å)", "Au2": "2 Ag at 2.76 Å, 5 Au (2 at 2.83, 1 at 2.86 and 2 at 3.22 Å) and 4 Ba (2 at 3.63 and 2 at 3.66 Å)"}, "lowest_mixture_of_other_formulas": [{"formula": "BaAu2", "space_group": "P6/mmm", "share_of_atoms": 0.467, "formation_energy_eV_per_atom": -0.816, "structure_is_from": "the Materials Project"}, {"formula": "Ag3Au", "space_group": "Pm-3m", "share_of_atoms": 0.267, "formation_energy_eV_per_atom": -0.059, "structure_is_from": "the Materials Project"}, {"formula": "BaAu5", "space_group": "P6/mmm", "share_of_atoms": 0.267, "formation_energy_eV_per_atom": -0.486, "structure_is_from": "the Materials Project"}], "energy_above_that_mixture_meV_per_atom": 49}, "structure": {"cell": {"a": 6.9, "b": 11.036, "c": 6.431}, "sites": [["Ba", "4c", 0, 0.2348, 0.25], ["Ag", "4c", 0, 0.9114, 0.25], ["Au", "4c", 0, 0.6665, 0.25], ["Au", "8e", 0.293, 0, 0]], "relaxed_in": "r²SCAN", "before_relaxation": {"source": "a calculated one from the Alexandria database", "space_group": "Cmcm", "cell": {"a": 6.914, "b": 11.134, "c": 6.583}, "sites": [["Ba", "4c", 0, 0.2347, 0.25], ["Ag", "4c", 0, 0.9106, 0.25], ["Au", "4c", 0, 0.6659, 0.25], ["Au", "8e", 0.2926, 0, 0]]}}, "notes_on_the_results": {"notes": ["No lower state came from starting with parallel spins.", "It has no gap, as the valence and conduction bands overlap, by at least 0.67 eV.", "With spin–orbit coupling it has no gap, as the valence and conduction bands overlap by at least 0.57 eV. Without it there is none, as they overlap by at least 0.67 eV. The two overlaps come from different k-points, so a change in them needn't all be the coupling's."]}, "run_times": {"relaxation_and_ground_state": ["The learned potential PET-MAD, first guess at the structure, which DFT may not use (10 atoms): 10 s on 4 vCPUs (Intel Xeon).", "Our DFT code, r²SCAN single point, 5 runs (10 atoms): from 15 s (150 k-points, light settings) to 38 s (392 k-points) on 4 vCPUs (AMD EPYC), summing to 2.0 min.", "Our DFT code, r²SCAN relaxation (10 atoms, 180 k-points, 5 steps): 17 s on 16 vCPUs (AMD EPYC).", "Our DFT code, r²SCAN single point with band energies, 2 runs (10 atoms, 180 k-points): 13 s (bands at 171 k-points) and 16 s (bands at 530 k-points) on 16 vCPUs (AMD EPYC).", "Our DFT code, r²SCAN single point with band energies, 2 runs (10 atoms, 180 k-points): 30 s (bands at 24 k-points) and 31 s (bands at 30 k-points) on 4 vCPUs (AMD EPYC).", "Our DFT code, r²SCAN single point with density of states (10 atoms, 105 k-points, 840-point k-mesh for the density of states): 15 s on 16 vCPUs (AMD EPYC).", "Our DFT code, r²SCAN+SOC single point with density of states (10 atoms, 105 k-points, 840-point k-mesh for the density of states): 45 s on 16 vCPUs (AMD EPYC).", "Our DFT code, r²SCAN+SOC single point with band energies (10 atoms, 105 k-points, bands at 14 k-points): 15 s on 16 vCPUs (AMD EPYC).", "Together these used 45 vCPU-minutes."]}}